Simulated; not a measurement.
{"formula": "Rb2HgF4", "space_group": "I4/mmm", "property": "large polarons", "method": {"name": "r²SCAN, by Fröhlich's model and Feynman's solution of it, from the band masses, the Born charges and the vibrations at Γ", "program": "dft", "known_error": "In our tests on six simple semiconductors and halides, the electrons' coupling lay within 20% of the value that follows from measurements in five (listed by Devreese, arXiv:cond-mat/0004497) and was half of it in CuCl (whose measured phonon we took from memory), and holes, edges of d or f bands and compounds of Pb, Bi or Po weren't tested."}, "notes": ["The values leave out spin–orbit coupling.", "The remaining notes are on the crystal's structure and ground state.", "A real form can lie above another if it is made at high pressure or temperature. DFT can also misrank two forms, as r²SCAN puts rutile above anatase, and hcp Co above bcc.", "The gap of a halide in r²SCAN is typically 25 to 35% too narrow, by our tests.", "With spin–orbit coupling a gap in r²SCAN is usually too narrow, so it needn't be nearer the real one than the gap without."], "caution": "Some of these results are doubtful; see the notes after them.", "values": {"electron_frohlich_coupling": null, "electron_polaron_binding_meV": null, "electron_polaron_mass_m_e": null, "hole_frohlich_coupling": null, "hole_polaron_binding_meV": null, "hole_polaron_mass_m_e": null, "mean_longitudinal_polar_phonon_meV": null}, "structure": {"cell": {"a": 4.582, "c": 13.748}, "sites": [["Rb", "4e", 0, 0, 0.3594], ["Hg", "2a", 0, 0, 0], ["F", "4c", 0, 0.5, 0], ["F", "4e", 0, 0, 0.1631]], "relaxed_in": "r²SCAN", "starting_structure": "a calculated one from the Materials Project"}, "ground_state": {"method": "r²SCAN", "program": "dft", "energy_above_hull_meV_per_atom": 6, "magnetic_order": "none"}, "notes_on_the_results": {"notes": ["A vibration at Γ is too near zero to tell whether the crystal would distort. It lies at 15i cm⁻¹, and its kinetic energy is 61% F and 32% Rb. The model can't be solved with that vibration. ε∞, which doesn't depend on the vibrations, is 2.37.", "The remaining notes are on the crystal's structure and ground state.", "The crystal lies 6 meV per atom above another structure of this formula, one from our own calculations in space group Cmce."]}, "run_times": {"this_property": ["r²SCAN DFPT Γ-point phonons, permittivity and Born charges with their ground state (7 atoms, 75 k-points, further k-points of its own for the field's response): 26 s on 4 vCPUs (AMD EPYC).", "r²SCAN single point with band energies, 2 runs (7 atoms, 75 k-points, bands at 49 k-points): 8 s each on 4 vCPUs (AMD EPYC).", "Together these used 2.8 vCPU-minutes."]}}